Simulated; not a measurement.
{"formula": "YVO4", "space_group": "I4_1/amd", "property": "spin–orbit splittings at the band edges", "method": {"name": "r²SCAN with spin–orbit coupling", "program": "dft", "known_error": "In our tests on 11 semiconductors with no atom heavier than tellurium, r²SCAN's split-off energies were typically 5% under the measured ones (in Carrier and Wei, arXiv:cond-mat/0403409), while its gaps are usually too narrow, and its spin splittings have had only one test against measurement (Sakano et al., arXiv:1205.3005)."}, "notes": ["The bands, and so the gap, were made self-consistent with spin–orbit coupling, with no atom moved.", "The crystal has an inversion, which with time reversal keeps every level twofold, so no band's spins are split.", "The remaining notes are on the crystal's structure and ground state.", "In our tests on thirteen oxides of pentavalent V, the gap in r²SCAN was from 13% narrower than the measured one to 30% wider, and more often wider."], "caution": "The crystal's structure or ground state is in some doubt; see the notes after the results.", "values": {"r²SCAN_gap_without_the_coupling_eV": 3.34, "r²SCAN_gap_with_the_coupling_eV": 3.34, "valence_top_at": "Γ", "conduction_bottom_at": "Γ", "valence_spin_splitting_meV": 0, "valence_spin_splitting_coefficient_α_eV_Å": 0, "conduction_spin_splitting_meV": 0, "conduction_spin_splitting_coefficient_α_eV_Å": 0}, "measured": ["Measured: band gap 3.78 eV (optical absorption).", "Measured: band gap 3.7 eV (phosphor host, Eu activated).", "Measured: band gap 3.5 eV (host of activated phosphor)."], "structure": {"origin_choice": 2, "cell": {"a": 7.129, "c": 6.284}, "sites": [["Y", "4a", 0, 0.75, 0.125], ["V", "4b", 0, 0.25, 0.375], ["O", "16h", 0, 0.066, 0.2014]], "relaxed_in": "r²SCAN", "starting_structure": "a measured one from the Crystallography Open Database"}, "ground_state": {"method": "r²SCAN", "program": "dft", "energy_above_hull_meV_per_atom": 0, "magnetic_order": "none"}, "notes_on_the_results": {"notes": ["Without the coupling, neither edge is a threefold level that lies clear of the other bands, so no split-off energy is given.", "The remaining notes are on the crystal's structure and ground state.", "Only estimates put some other structures of this formula higher, so one may still be lower. They rest on stored DFT results in the DFT code's r²SCAN and the DFT code's r²SCAN+rVV10, shifted by a fit to the scale of the DFT code's r²SCAN. Only the shift depends on structures that a learned potential relaxed."]}, "run_times": {"this_property": ["r²SCAN+SOC single point with band energies (12 atoms, 4×4×4 k-mesh, with a search for the band edges): 25 s on 16 vCPUs (AMD EPYC)."]}}